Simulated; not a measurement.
{"formula": "C30H40N2O2S4", "space_group": "P-1", "property": "band gap", "method": {"name": "HSE06, without phonons or spin–orbit coupling, but for the values that name the coupling", "program": "dft", "known_error": ""}, "notes": ["Coordinates of k are in the reciprocal axes of the conventional cell."], "structure": {"cell": {"a": 8.407, "b": 9.061, "c": 10.213, "alpha": 87.89, "beta": 108.64, "gamma": 108.88}, "sites": [["C", "2i", 0.0232, 0.1842, 0.0694], ["C", "2i", 0.067, 0.0737, 0.0079], ["C", "2i", 0.125, 0.3447, 0.1052], ["C", "2i", 0.1265, 0.8015, 0.3148], ["C", "2i", 0.1509, 0.9627, 0.3717], ["C", "2i", 0.1984, 0.0555, 0.9548], ["C", "2i", 0.2494, 0.8566, 0.7189], ["C", "2i", 0.2528, 0.8313, 0.8679], ["C", "2i", 0.2602, 0.6275, 0.1881], ["C", "2i", 0.2778, 0.422, 0.0714], ["C", "2i", 0.2798, 0.5972, 0.6615], ["C", "2i", 0.2833, 0.341, 0.5743], ["C", "2i", 0.3529, 0.5803, 0.1168], ["C", "2i", 0.3621, 0.7753, 0.6784], ["C", "2i", 0.3669, 0.5183, 0.5893], ["H", "2i", 0.0059, 0.7593, 0.225], ["H", "2i", 0.0363, 0.9579, 0.4023], ["H", "2i", 0.1197, 0.7165, 0.3935], ["H", "2i", 0.1119, 0.812, 0.6487], ["H", "2i", 0.1375, 0.5651, 0.6015], ["H", "2i", 0.1424, 0.3066, 0.5119], ["H", "2i", 0.1617, 0.0476, 0.2937], ["H", "2i", 0.2192, 0.708, 0.8876], ["H", "2i", 0.2701, 0.0043, 0.4624], ["H", "2i", 0.2861, 0.5496, 0.7627], ["H", "2i", 0.298, 0.9825, 0.7089], ["H", "2i", 0.2921, 0.293, 0.6753], ["H", "2i", 0.3301, 0.3608, 0.015], ["H", "2i", 0.3481, 0.2857, 0.5235], ["H", "2i", 0.3565, 0.563, 0.4868], ["H", "2i", 0.3875, 0.8886, 0.938], ["H", "2i", 0.3819, 0.8174, 0.5809], ["H", "2i", 0.4696, 0.6604, 0.0986], ["H", "2i", 0.4952, 0.8089, 0.7562], ["H", "2i", 0.5093, 0.5516, 0.647], ["O", "2i", 0.3383, 0.1461, 0.9441], ["N", "2i", 0.1359, 0.8948, 0.9086], ["S", "2i", 0.0797, 0.4744, 0.1982], ["S", "2i", 0.3158, 0.8146, 0.2598]], "relaxed_in": "r²SCAN+rVV10", "starting_structure": "a measured one from the Crystallography Open Database"}, "values": {"band_gap_eV": 1.58, "gap_type": "direct", "valence_top_at": "zone-boundary point k = (0.5, −0.5, 0)", "conduction_bottom_at": "zone-boundary point k = (0.5, −0.5, 0)", "least_direct_gap_eV": 1.58, "band_gap_with_spin_orbit_eV": 1.58}, "ground_state": {"method": "r²SCAN+rVV10", "program": "dft", "energy_above_hull_meV_per_atom": 129, "band_gap_eV": 1.16, "magnetic_order": "none"}, "notes_on_the_results": {"notes": ["The valence bands are as high at a point near k = (−0.3, 0.56, 0.57), to within 0.01 eV.", "Spin–orbit coupling doesn't change the gap in r²SCAN on this structure, and so is taken not to change HSE06's.", "The remaining notes are on the crystal's structure and ground state.", "Its volume ends 7% smaller than in the measured structure from which it began. The calculation leaves out thermal and zero-point expansion."]}, "run_times": {"this_property": ["HSE06 single point with band energies (78 atoms, 18 k-points, bands at 10 k-points): 35 s on 32 vCPUs (AMD EPYC).", "r²SCAN single point, 2 runs (78 atoms): 13 s (18 k-points) and 35 s (75 k-points) on 16 vCPUs (Intel Xeon).", "r²SCAN single point with band energies, 2 runs (78 atoms, 18 k-points): 29 s (bands at 48 k-points) and 34 s (bands at 70 k-points) on 16 vCPUs (Intel Xeon).", "r²SCAN+SOC single point with band energies (78 atoms, 18 k-points, with a search for the band edges over many further k-points): 31 s on 16 vCPUs (Intel Xeon).", "Together these used 57 vCPU-minutes.", "Of these, the runs added for a study of the band edges with spin–orbit coupling (methods run: r²SCAN, r²SCAN+SOC) used 38 vCPU-minutes.", "A calculation may also rest on runs that weren't added for it."]}}